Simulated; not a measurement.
{"formula": "YRhGa6", "space_group": "P4/mmm", "property": "Bader charges", "method": {"name": "r²SCAN, with Bader's analysis of the density", "program": "our DFT code", "known_error": "In our tests on over 100 crystals, our DFT code's and VASP's mean charges of an element differed by 0.01 e in the median, and by about 0.3 e at most, in perchlorates, where our DFT code's match a calculation with all the electrons."}, "notes": ["Sites are numbered by element in the order of the structure's list, and are given only where an element's atoms differ by 0.05 e or more.", "A Bader charge is not an oxidation state: in a salt it's usually smaller, and in an alloy it also counts how the atoms share the space.", "Our own script averages the atoms' charges, and gives any maximum of the density on a bond between two like atoms of a non-metal or metalloid to those atoms.", "Electrons between the atoms, as in an electride, count as an atom's unless the density has a maximum there."], "structure": {"cell": {"a": 4.181, "c": 8.233}, "sites": [["Y", "1a", 0, 0, 0], ["Rh", "1b", 0, 0, 0.5], ["Ga", "2h", 0.5, 0.5, 0.1449], ["Ga", "4i", 0, 0.5, 0.3297]], "relaxed_in": "r²SCAN", "starting_structure": "a calculated one from the Alexandria database"}, "values": {"mean_charges_e": {"Y": 1.66, "Rh": -1.06, "Ga": -0.1}, "charges_of_unlike_sites_e": {"Ga1": -0.72, "Ga2": 0.21}, "mean_basin_volumes_Å3": {"Y": 17.2, "Rh": 19.8, "Ga": 17.8}}, "ground_state": {"method": "r²SCAN", "program": "our DFT code", "energy_above_hull_meV_per_atom": 45, "magnetic_order": "none"}, "run_times": {"this_property": ["Our DFT code, r²SCAN single point with Bader charges (8 atoms, 576 k-points): 23 s on 4 vCPUs (AMD EPYC)."]}}